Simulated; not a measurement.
{"formula": "TiPO4", "space_group": "Cmcm", "property": "a calculation that gave no result", "of": {"calculation": "magnetocrystalline anisotropy", "settings": {"functional": "r2SCAN", "self-consistent": false}}, "method": {"name": "magnetocrystalline anisotropy, for the crystal as relaxed in r²SCAN+U (U = 1.4 eV on Ti)", "program": "dft"}, "notes": ["The remaining notes are on the crystal's structure and ground state.", "r²SCAN+U can choose the wrong magnetic order, or give one to a crystal that really has none.", "A U can give moments to a compound with one d electron that really has none, as it does the metal SrVO₃, and VO₂, whose ions really pair."], "structure": {"cell": {"a": 5.304, "b": 7.935, "c": 6.434}, "sites": [["Ti", "4a", 0, 0, 0], ["P", "4c", 0, 0.3495, 0.25], ["O", "8f", 0, 0.2423, 0.0541], ["O", "8g", 0.2411, 0.4615, 0.25]], "relaxed_in": "r²SCAN+U (U = 1.4 eV on Ti)", "starting_structure": "a calculated one from the Open Quantum Materials Database"}, "ground_state": {"method": "r²SCAN+U", "program": "dft", "energy_above_hull_meV_per_atom": 0, "magnetic_order": "antiferromagnetic"}, "notes_on_the_results": {"notes": ["The anisotropy is not settled, since the spins' response to spin–orbit coupling could not be solved in second variation. Self-consistent runs, which don't need that response, weren't made.", "The remaining notes are on the crystal's structure and ground state.", "The crystal's relaxation began in space group P2_1/m with 24 atoms in the primitive cell, and ended within 0.03 Å of the higher symmetry of space group Cmcm."]}, "run_times": {"this_calculation": ["r²SCAN single point with force-theorem magnetic anisotropy, stopped by an error (24 atoms, 54 k-points, spin-polarised): 37 s on 16 vCPUs (Intel Xeon).", "r²SCAN single point (24 atoms, 54 k-points, spin-polarised): 10 s on 16 vCPUs (AMD EPYC).", "pymatgen, Ewald sums of magnetic dipoles: 1 s on 4 vCPUs (AMD EPYC).", "Together these used 13 vCPU-minutes."]}}